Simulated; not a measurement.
{"formula": "Ta3V2B6", "space_group": "Cmmm", "property": "relaxed structure and formation energy", "method": {"name": "r²SCAN", "program": "dft", "known_error": "On alloys and other crystals with few anions or none in our tests, it missed measured formation enthalpies by 0.05 eV per atom and volumes by 1.5% on average. Its competing phases and elements may have used one too. Put on one zero, their energies agreed within 0.13 meV per atom in nine of ten, but about one magnetic run in fifty ended in another state."}, "notes": ["A learned potential took the relaxation's first steps, and DFT finished it. No distortion of lower symmetry was looked for, except any that an order of spins or orbitals brings, so the crystal may be unstable against one.", "The values with spin–orbit coupling rest on a further run, with no atom moved. All the others leave it out.", "The hull is built from a list of measured and predicted phases of these elements, in the same method. Most of those were relaxed by a learned potential and then loosely by DFT, which in a few left the potential's cell as it was.", "In our tests the cohesive energies of 22 transition metals missed by 0.4 eV per atom on average, and a compound carries its elements' errors in proportion.", "The states at the Fermi level are averaged over about 0.1 eV.", "A label such as Ta1 counts that element's sites, in the structure's order.", "The formation energy is relative to bcc Ta, bcc V and α-rhombohedral B.", "Our list of phases has no other structure of this formula, so none was compared."], "values": {"formation_energy_eV_per_atom": -0.856, "energy_above_hull_meV_per_atom": 16, "cohesive_energy_eV_per_atom": 7.25, "band_gap_eV": 0.0, "states_at_fermi_level_per_eV_per_atom": 0.28, "unenhanced_sommerfeld_coefficient_mJ_per_K2_per_mol_of_atoms": 0.67, "density_g_per_cm3": 10.84, "volume_Å3_per_atom": 9.88, "magnetic_order": "none", "formation_energy_with_spin_orbit_eV_per_atom": -0.855, "band_gap_with_spin_orbit_eV": 0.0, "states_at_fermi_level_with_spin_orbit_per_eV_per_atom": 0.29, "dimensions_of_bonding": 3, "is_polar": false, "nearest_neighbours_Å": {"B–B": 1.8, "V–B": 2.25, "Ta–B": 2.35}, "neighbours": {"Ta1": "12 B (8 at 2.40 and 4 at 2.45 Å), 4 V at 2.94 Å and 4 Ta (2 at 3.08 and 2 at 3.20 Å)", "Ta2": "7 B (4 at 2.35, 1 at 2.38 and 2 at 2.41 Å), 4 V at 2.82 Å and 6 Ta (2 at 2.99, 2 at 3.08 and 2 at 3.20 Å)", "V": "7 B (2 at 2.25, 4 at 2.31 and 1 at 2.50 Å), 6 Ta (4 at 2.82 and 2 at 2.94 Å) and 4 V (2 at 3.08 and 2 at 3.20 Å)", "B1": "2 B at 1.85 Å (112° apart), 6 Ta (4 at 2.35 and 2 at 2.41 Å) and 1 V at 2.50 Å", "B2": "2 B at 1.80 Å (117° apart), 4 V at 2.31 Å and 3 Ta (1 at 2.38 and 2 at 2.45 Å)", "B3": "3 B (2 at 1.80 and 1 at 1.83 Å), 2 V at 2.25 Å and 4 Ta at 2.40 Å"}, "lowest_mixture_of_other_formulas": [{"formula": "V3B4", "space_group": "P-4m2", "share_of_atoms": 0.424, "formation_energy_eV_per_atom": -0.882, "structure_is_from": "our own calculations"}, {"formula": "Ta5B6", "space_group": "Cmmm", "share_of_atoms": 0.333, "formation_energy_eV_per_atom": -0.849, "structure_is_from": "the Materials Project"}, {"formula": "TaB", "space_group": "Cmcm", "share_of_atoms": 0.242, "formation_energy_eV_per_atom": -0.884, "structure_is_from": "the Materials Project"}], "energy_above_that_mixture_meV_per_atom": 16}, "structure": {"cell": {"a": 3.076, "b": 22.086, "c": 3.199}, "sites": [["Ta", "2a", 0, 0, 0], ["Ta", "4j", 0, 0.1919, 0.5], ["V", "4i", 0, 0.3867, 0], ["B", "4i", 0, 0.2734, 0], ["B", "4j", 0, 0.084, 0.5], ["B", "4j", 0, 0.4586, 0.5]], "relaxed_in": "r²SCAN", "before_relaxation": {"source": "a calculated one from the Open Quantum Materials Database", "space_group": "Cmmm", "cell": {"a": 3.085, "b": 22.159, "c": 3.21}, "sites": [["Ta", "2a", 0, 0, 0], ["Ta", "4j", 0, 0.1917, 0.5], ["V", "4i", 0, 0.3866, 0], ["B", "4i", 0, 0.2733, 0], ["B", "4j", 0, 0.0838, 0.5], ["B", "4j", 0, 0.4586, 0.5]]}}, "notes_on_the_results": {"notes": ["The relaxed crystal is itself among the listed phases, one from OQMD.", "No lower state came from starting with parallel or opposed spins."]}, "run_times": {"relaxation_and_ground_state": ["The learned potential PET-OMat, first guess at the structure, which DFT may not use (11 atoms): 9 s on 4 vCPUs (Intel Xeon).", "r²SCAN single point, 7 runs (11 atoms): from 11 s (432 k-points, light settings) to 24 s (432 k-points, spin-polarised, light settings) on 4 vCPUs (AMD EPYC), summing to 2.0 min.", "r²SCAN single point, 5 runs: from 9 s (11 atoms, 960 k-points) to 19 s (22 atoms, 216 k-points, spin-polarised, light settings) on 16 vCPUs (AMD EPYC), summing to 74 s.", "r²SCAN relaxation, 2 runs (11 atoms): 10 s (480 k-points, 5 steps) and 15 s (960 k-points, 4 steps) on 16 vCPUs (AMD EPYC).", "r²SCAN single point with band energies (11 atoms, 560 k-points, bands at 429 k-points): 9 s on 16 vCPUs (AMD EPYC).", "r²SCAN single point with density of states (11 atoms, 200 k-points, 1,600-point k-mesh for the density of states): 8 s on 16 vCPUs (AMD EPYC).", "r²SCAN+SOC single point with density of states (11 atoms, 200 k-points, 1,600-point k-mesh for the density of states): 27 s on 16 vCPUs (AMD EPYC).", "Together these used 47 vCPU-minutes."]}}